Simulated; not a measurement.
{"formula": "Ba2SrB18", "space_group": "P4/mmm", "property": "surface energy and work function", "of": {"face": "(1 1 3)", "termination": "9 B, with Ba2Sr at 0.50 Å beneath it as cut"}, "method": {"name": "r²SCAN on a slab", "program": "dft", "known_error": "In our r²SCAN tests, work functions were 0.2 eV too low on average and up to 0.7 (37 faces of 16 crystals), and five elements' mean surface energies within 21% of measurement; compounds' are untested."}, "notes": ["The surface stress is rough: in our test on one face of a metal, it went from 0.8 to 1.9 N/m with the mesh and the thickness.", "The slab is bare and stoichiometric. A learned potential (PET-OMat) chose its cut and starting positions, from which r²SCAN relaxed it. A reconstruction may have been missed, and no other thickness was tried."], "caution": "The crystal's structure or ground state is in some doubt; see the notes after the results.", "structure": {"cell": {"a": 4.242, "c": 12.727}, "sites": [["Ba", "2g", 0, 0, 0.3321], ["Sr", "1a", 0, 0, 0], ["B", "2h", 0.5, 0.5, 0.0668], ["B", "2h", 0.5, 0.5, 0.2631], ["B", "2h", 0.5, 0.5, 0.4013], ["B", "4o", 0.2052, 0.5, 0.5], ["B", "8t", 0.2047, 0.5, 0.1642]], "relaxed_in": "r²SCAN", "starting_structure": "a calculated one from the Materials Project", "slab": {"atoms": 105, "thickness_A": 12.2, "surface_cell": {"a": 6.0, "b": 15.87, "gamma": 79.1}}}, "values": {"surface_energy_J_per_m2": 1.96, "work_function_eV": 3.89, "tensile_surface_stress_averaged_over_directions_N_per_m": 0.6, "outer_atoms_move_out_from_slab_middle_A": {"B": {"least": -0.31, "greatest": -0.15}}}, "ground_state": {"method": "r²SCAN", "program": "dft", "energy_above_hull_meV_per_atom": 2, "magnetic_order": "none"}, "notes_on_the_results": {"notes": ["The cut breaks 25.7 Ba–B (3.13 Å), 19.3 B–B (1.76 to 1.78 Å) and 12.8 Sr–B (3.10 to 3.12 Å) bonds per nm², for the two new faces together.", "The remaining notes are on the crystal's structure and ground state.", "The ground state's bands, in r²SCAN, touch or overlap only slightly, and that functional can close a real gap."]}, "run_times": {"this_property": ["The learned potential PET-OMat, first guess at the structure, which DFT may not use (21 atoms): 12 s on 4 vCPUs (AMD EPYC).", "The learned potential PET-OMat, screening and relaxations of candidate slabs, 4 runs: from 55 s (at most 112 atoms, 1 face) to 4.1 min (at most 112 atoms, 10 faces) on 16 vCPUs (AMD EPYC), summing to 11 min.", "r²SCAN relaxation in a fixed cell, 4 runs (cell with vacuum): from 9 s (21 atoms, 81 k-points, 5 steps) to 1.7 min (105 atoms, 21 k-points, 10 steps) on 16 vCPUs (AMD EPYC), summing to 2.8 min.", "r²SCAN single point, 8 runs: from 9 s (21 atoms, 169 k-points, cell with vacuum) to 95 s (105 atoms, 40 k-points, cell with vacuum) on 16 vCPUs (AMD EPYC), summing to 5.1 min.", "r²SCAN single point with band energies, 2 runs (cell with vacuum): 24 s (21 atoms, 169 k-points, bands at 23 k-points) and 45 s (63 atoms, 65 k-points, bands at 21 k-points) on 16 vCPUs.", "Together these used 5.3 vCPU-hours.", "These runs were for 4 cuts of its faces together."]}}